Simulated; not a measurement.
{"formula": "CaAl4O7", "space_group": "C2/c", "property": "relaxed structure and ground state", "method": {"name": "BEEF-vdW", "program": "VASP 6.6.1", "in_general": "The crystal is relaxed with density functional theory in VASP, a plane-wave PAW code, using BEEF-vdW, a nonlocal van der Waals functional that was trained on molecules, solids and surfaces, with spin. DFT starts from a learned potential's guess (PET-MAD or PET-OMat) where that lies near the starting structure, and from the starting structure too where the guess goes far. A few collinear magnetic orders are tried wherever a moment survives, and the relaxation keeps the starting symmetry unless such an order lowers it. All this is at 0 K, for perfectly ordered crystals, without zero-point energy, spin–orbit coupling or a Hubbard U. VASP gives the energies, forces and stresses, and our own optimiser moves the atoms and the cell, with the stress corrected for the finite cutoff."}, "values": {"volume_Å3_per_atom": 12.86, "density_g_per_cm3": 2.8, "formation_energy_eV_per_atom": -3.103, "band_gap_eV": 4.15, "least_direct_gap_eV": 4.15, "magnetic_order": "none"}, "structure": {"cell": {"a": 12.966, "b": 8.974, "c": 5.511, "beta": 105.68}, "sites": [["Ca", "4e", 0, 0.1997, 0.25], ["Al", "8f", 0.1213, 0.4388, 0.7483], ["Al", "8f", 0.163, 0.0852, 0.807], ["O", "4e", 0, 0.4708, 0.25], ["O", "8f", 0.1165, 0.0562, 0.0771], ["O", "8f", 0.1188, 0.2536, 0.6515], ["O", "8f", 0.193, 0.4444, 0.0818]], "relaxed_in": "BEEF-vdW", "starting_structure": "a measured one from the Crystallography Open Database", "before_relaxation": {"space_group": "C2/c", "cell": {"a": 12.886, "b": 8.883, "c": 5.442, "beta": 106.9}, "sites": [["Ca", "4e", 0, 0.1894, 0.25], ["Al", "8f", 0.1212, 0.4414, 0.7419], ["Al", "8f", 0.163, 0.0854, 0.8076], ["O", "4e", 0, 0.4714, 0.25], ["O", "8f", 0.1155, 0.0514, 0.0653], ["O", "8f", 0.1183, 0.2535, 0.6483], ["O", "8f", 0.1952, 0.443, 0.0829]]}}, "measured": ["Measured at 295 K: a = 12.886 Å, b = 8.883 Å, c = 5.442 Å and β = 106.90° (Personal communication to COD, 2012; COD 3500014). The relaxed volume is 3.6% larger. In the measured cell, the relaxed fractional coordinates put every atom within 0.10 Å of its measured place."], "notes_on_the_results": {"notes": ["Relaxed CaAl₄O₇: space group C2/c, 24 atoms in the primitive cell, 12.86 Å³ per atom, 2.80 g/cm³", "Neighbours: Ca has 5 O (2 at 2.37, 2 at 2.38 and 1 at 2.43 Å) [distorted CaO₅ trigonal bipyramid; 2 more O at 3.05 Å]. Al1 and Al2 have 4 O at 1.74 to 1.82 Å [AlO₄ tetrahedron, angles 101 to 120°]. O1, O2 and O3 have 2 Al at 1.74 to 1.78 Å (125 to 134° apart) and 1 Ca at 2.37 to 2.43 Å. O4 has 3 Al (1 at 1.81 and 2 at 1.82 Å). The shortest Al–Al distance is 2.97 Å and Ca–Al 3.28 Å.", "Formation energy: −3.103 eV per atom, from fcc Ca (space group Fm-3m), fcc Al (space group Fm-3m) and O₂ molecules.", "Magnetism: no moments survive from a start with parallel spins.", "Band gap (BEEF-vdW): 4.15 eV, direct, at Γ."]}, "run_times": {"this_calculation": ["VASP, BEEF-vdW single point, 2 runs (24 atoms): 1.7 min (24 k-points, spin-polarised, light settings) and 2.2 min (75 k-points) on 32 vCPUs (AMD EPYC).", "The learned potential PET-OMat, finite-difference Hessian to precondition DFT's relaxation (24 atoms): 13 s on 4 vCPUs (AMD EPYC).", "VASP, BEEF-vdW relaxation (24 atoms, 24 k-points, 5 steps): 4.8 min on 32 vCPUs (AMD EPYC).", "VASP, BEEF-vdW single point with band energies (24 atoms, 32 k-points, bands at 83 k-points): 2.7 min on 32 vCPUs (AMD EPYC).", "Together these used 6.1 vCPU-hours."]}}